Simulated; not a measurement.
{"formula": "FeCO3", "space_group": "R-3c", "property": "relaxed structure and ground state", "method": {"name": "r²SCAN", "program": "dft", "in_general": "The crystal is relaxed with density functional theory in a plane-wave PAW code, using r²SCAN, a meta-GGA functional, with spin. DFT starts from a learned potential's guess (PET-MAD or PET-OMat) where that lies near the starting structure, and from the starting structure too where the guess goes far. A few collinear magnetic orders are tried wherever a moment survives, and the relaxation keeps the starting symmetry unless such an order lowers it. All this is at 0 K, for perfectly ordered crystals, without zero-point energy, spin–orbit coupling, a Hubbard U or long-range dispersion forces."}, "caution": "Some of these results are doubtful; see the notes after them.", "values": {"volume_Å3_per_atom": 9.65, "density_g_per_cm3": 3.99, "formation_energy_eV_per_atom": -1.436, "cohesive_energy_eV_per_atom": 5.6, "band_gap_eV": 1.03, "least_direct_gap_eV": 1.06, "magnetic_order": "antiferromagnetic", "net_spin_moment_μB_per_formula_unit": 0.0, "largest_atomic_spin_moment_μB": 3.43}, "structure": {"cell": {"a": 4.679, "c": 15.269}, "sites": [["Fe", "6b", 0, 0, 0], ["C", "6a", 0, 0, 0.25], ["O", "18e", 0.2749, 0, 0.25]], "relaxed_in": "r²SCAN", "starting_structure": "a measured one from the Crystallography Open Database", "before_relaxation": {"space_group": "R-3c", "cell": {"a": 4.687, "c": 15.383}, "sites": [["Fe", "6b", 0, 0, 0], ["C", "6a", 0, 0, 0.25], ["O", "18e", 0.2743, 0, 0.25]]}}, "measured": ["Measured at an unlisted temperature: a = 4.687 Å and c = 15.383 Å (Elliot, Acta Crystallographica B, 2010; COD 2104746). The relaxed volume is 1.1% smaller. In the measured cell, the relaxed fractional coordinates put every atom within 0.01 Å of its measured place."], "notes_on_the_results": {"notes": ["Relaxed FeCO₃: space group R-3c, 10 atoms in the primitive cell, 9.65 Å³ per atom, 3.99 g/cm³", "Neighbours: Fe has 6 O at 2.13 Å [FeO₆ octahedron]. C has 3 O at 1.29 Å. O has 1 C at 1.29 Å and 2 Fe at 2.13 Å. The shortest Fe–Fe distance is 3.71 Å.", "Formation energy: −1.436 eV per atom, from ferromagnetic bcc Fe (space group Im-3m), graphite (space group P6_3/mmc) and O₂ molecules.", "Cohesive energy: 5.60 eV per atom, from free atoms. The elements' own are Fe 4.67, C 7.61, O 2.84. The calculated values leave out spin–orbit coupling, which lowers the cohesive energy of this crystal by 0.02 eV per atom, to 5.58. That estimate has only the changes in the elements' own cohesive energies.", "Magnetism: antiferromagnetic, with no net moment. Spins are opposed in all of the Fe–Fe pairs at 3.71 Å and in none at 4.68 Å. The spins form alternating (001) layers, 2.5 Å apart. The moments within atomic spheres, whose radii are about 0.4 of each atom's shortest bond and so grow with it, are Fe ±3.43 μB.", "This is the lowest state found from 12 collinear starts. On the structure to which parallel spins first relaxed, rougher runs with fewer k-points give the states these energies in meV per Fe, by the share of Fe–Fe pairs that are opposed: 1/3 at 3.69 Å and 2/3 at 5.69 Å, −224; 2/3 at 3.69 Å and 2/3 at 5.69 Å, −221; half at 3.69 Å and 1/3 at 5.69 Å, −213; 1/3 at 3.69 Å and 1/3 at 5.69 Å, −212; parallel, 0; this order (all at 3.69 Å and none at 5.69 Å), +47. With each relaxed and with the full k-points, this state lies 10.3 meV per Fe below parallel spins. The order that is lowest in the list ends 0.3 meV per Fe above this one. The list leaves out further states, from +24 up. In the list, the states at 0 and +47 are metals.", "Parallel spins gain 227 meV per Fe on leaving the crystal's symmetry, under which the electrons share a degenerate level's orbitals equally. That comes from filling some of those orbitals rather than others, together with the distortion, and mostly from the filling if the atoms hardly move. The comparison of the orders allows for it.", "That distortion strains the crystal by up to 1.5% and shifts atoms by up to 0.04 Å, which is averaged out in the structure above. Before that averaging, Fe has 6 O (2 at 2.09 and 4 at 2.16 Å).", "The list is from before parallel spins gained 227 meV per Fe, so its differences hold much of that gain, and aren't couplings of the spins.", "Band gap (r²SCAN): 1.03 eV, indirect, from Γ to the zone-boundary point k = (0, 0, 1.5). The least direct gap is 1.06 eV, at the zone-boundary point k = (0, 0, 1.5). Here k is in the reciprocal axes of the conventional cell."]}, "run_times": {"this_calculation": ["r²SCAN single point, 11 runs: from 3 s (10 atoms, 200 k-points, light settings) to 25 s (10 atoms, 162 k-points, spin-polarised, light settings) on 4 vCPUs (AMD EPYC), summing to 2.0 min.", "r²SCAN single point, 14 runs (spin-polarised): from 5 s (20 atoms, 100 k-points, light settings) to 91 s (20 atoms, 256 k-points) on 16 vCPUs, summing to 5.6 min.", "r²SCAN relaxation, 6 runs (spin-polarised): from 17 s (10 atoms, 432 k-points, 5 steps) to 3.9 min (20 atoms, 256 k-points, 8 steps) on 16 vCPUs (AMD EPYC), summing to 11 min.", "r²SCAN relaxation, with its SCF unconverged (20 atoms, 98 k-points, spin-polarised, 2 steps): 85 s on 16 vCPUs (AMD EPYC).", "r²SCAN single point with band energies, 3 runs (10 atoms, 400 k-points, spin-polarised): from 22 s (bands at 34 k-points) to 27 s (bands at 327 k-points) on 16 vCPUs (AMD EPYC), summing to 73 s.", "Together these used 5.3 vCPU-hours."]}}